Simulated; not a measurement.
{"what": "The passage of one Na atom through monolayer 1H-WS₂ with no defect.", "series": ["Metals through monolayer 1H-WS₂ with no defect (the metal changes)", "Na through openings in monolayer 1H-WS₂ (the opening changes)", "Na through sheets with no defect (the sheet changes)"], "method": "Plane-wave PAW DFT in our DFT code, with a smooth cutoff about 330 eV, Gaussian smearing of 0.01 eV, a dipole correction and a search for lower electronic states at each minimum and top. Structures, and every value that names no other method, are from r²SCAN+rVV10 on Γ alone, at its own lattice constant. The values of HSE06+rVV10, rev-vdW-DF2, RPBE are single points at those structures, and not their own minima or saddles. HSE06's rVV10 has our DFT code's own fitted damping. RPBE has no dispersion. Each value under energies includes the change that r²SCAN+rVV10 gave on a Γ-centred 3×3 k-mesh. The periodic cell is neutral, with one guest, and the sheet free-standing, with no substrate, metal film or field. Energies are static, with no zero-point or thermal terms, and with collinear spin and no spin–orbit coupling.", "search": "The learned potential PET-MAD-S 1.6 proposed the structures: it dropped the atom on up to ten spots of each face (or of one, where they're alike) and put it at 16 random places in the sheet, all within 2.4 Å of the cell's middle, and relaxed 6 ways through, of which 3 had their minima relaxed in DFT. The minima and tops given here were then relaxed in r²SCAN+rVV10, with every atom free and the cell fixed, the tops by a climbing elastic band. The atom was also dropped on any of the usual sites that those lacked in r²SCAN+rVV10 itself. The path is the lowest over all those hops, which may be joined through copies by symmetry. Hops that looked far lower than the highest weren't climbed. No path was tried on which the atom stays behind in place of one of the sheet's, so a lower route may exist. The landings and the path were chosen on the coarser k-mesh. In choosing the deepest minimum, one more within 0.15 eV of the lowest was also compared on the finer one.", "lab_check": "The barriers are unchecked, as we found no measured one for a metal's passage through a known opening. Against related measurements, mostly on supported sheets or bulk crystals, r²SCAN+rVV10 missed two of our marks. Taking a top under the free atom's energy plus 0.3 eV as passable, it gave 4 of 5 reported outcomes (3 of them inferred with DFT's help), but not the only one that was blocked, Au at bilayer silica. For K on graphene it gave a binding 46% (0.46 eV) stronger, and a height just over 7% lower, than those on graphite, against marks of 25% and 7%. It met our marks on 6 bond lengths in graphene's holes (1.2% off on average; 4 are EXAFS fits of N-doped carbon powders) and on adatoms' sites and magnetism (5 of 6 right, but not Co's site).", "known_errors": "The search can miss a lower path or minimum. A second one, with other random starts and twice the effort, moved 5 of 58 random cases' barriers by over 0.1 eV: one down by 0.4 eV (53%), and four up by 8 to 14%. Another learned potential led DFT to a barrier over 0.1 eV lower in 2 of 27 (by 4 to 5%), and to such a deeper minimum in 1 of 28 (by 7% of its binding). Cells about twice as large moved 10 barriers by 0.05 eV on average (1.5% of their mean, but 45% of the smallest), and their binding energies by up to 7%, though the cases that depend most on the k-mesh weren't among them. In 4 cases VASP, on the same structures, differed by up to 0.02 eV in the barrier (at most 8%) and up to 0.13 eV in the binding energy (29% of that one).", "definitions": "A minimum counts if the guest has pulled none of the sheet's atoms from its place, or else only where no other was found. A landing is the lowest such one that an atom dropped from that side relaxed into, which can lie within the sheet, or at which the proposed paths stopped at over 2.1 Å from the middle on that side, if the way from there has the same top. A barrier is the path's top over that landing, so it leaves out the energy to get away again afterwards. The binding energy is the free atom's and the empty sheet's, less that of the deepest minimum that counts, which needn't lie on the path. A height is over the sheet's middle plane, as that lies about the atom. The solid metal is bcc Na.", "empty_sheet": {"cell": "W27S54", "unstrained_lattice_constant_A": 3.17, "faces_are_alike": true, "widest_straight_channel_radius_to_the_nuclei_A": 1.83, "cell_moment_muB": {"r²SCAN+rVV10": 0.0, "HSE06+rVV10": 0.0, "rev-vdW-DF2": 0.0, "RPBE": 0.0}, "highest_filled_and_lowest_empty_level_from_the_upper_vacuum_eV": {"r²SCAN+rVV10": [-5.95, -3.98], "HSE06+rVV10": [-6.19, -3.83]}}, "free_atom_moment_muB": {"r²SCAN+rVV10": 1.0, "HSE06+rVV10": 1.0, "rev-vdW-DF2": 1.0, "RPBE": 1.0}, "energies": {"barrier_from_above_eV": {"r²SCAN+rVV10": 8.87, "HSE06+rVV10": 8.84, "rev-vdW-DF2": 8.79, "RPBE": 9.02}, "binding_energy_eV": {"r²SCAN+rVV10": 1.05, "HSE06+rVV10": 0.96, "rev-vdW-DF2": 0.76, "RPBE": 0.41}, "top_over_the_free_atom_eV": {"r²SCAN+rVV10": 7.82, "HSE06+rVV10": 7.88, "rev-vdW-DF2": 8.03, "RPBE": 8.61}, "deepest_minimum_over_the_solid_metal_eV": {"r²SCAN+rVV10": 0.09}, "top_over_the_solid_metal_eV": {"r²SCAN+rVV10": 8.96}}, "agreement": {"barrier_from_above": "The 4 functionals span 0.23 eV (3% of r²SCAN+rVV10's value), and agree on the sign.", "binding_energy": "The 4 functionals span 0.64 eV (61% of r²SCAN+rVV10's value), and agree on the sign.", "top_over_the_free_atom": "The 4 functionals span 0.79 eV (10% of r²SCAN+rVV10's value), and agree on the sign."}, "rates": {"about": "log₁₀ of the passages a second of an atom at the upper landing, by Arrhenius's law with an assumed, and not calculated, attempt frequency of 10¹³ per second. It leaves out getting away on the far side, and the atom's leaving by easier ways.", "at_100_C": {"r²SCAN+rVV10": -106.8, "HSE06+rVV10": -106.4, "rev-vdW-DF2": -105.7, "RPBE": -108.8, "spread_in_decades": 3.1}, "at_400_C": {"r²SCAN+rVV10": -53.4, "HSE06+rVV10": -53.2, "rev-vdW-DF2": -52.8, "RPBE": -54.5, "spread_in_decades": 1.7}}, "landing_from_above": {"height_A": 3.6, "nearest_neighbours_A": {"S": [2.76, 2.76, 2.76]}, "guest_hirshfeld_moment_muB": 0.0, "guest_bader_charge_e": 0.91, "largest_move_of_a_sheet_atom_A": 0.03, "cell_moment_muB": {"r²SCAN+rVV10": 1.0, "HSE06+rVV10": 1.0, "rev-vdW-DF2": 1.0, "RPBE": 1.0}, "about_the_moments": "On the finer k-mesh r²SCAN+rVV10 gives the cell 0.56 μB, so these moments, and the splitting of any levels, come partly from the coarser one.", "highest_filled_and_lowest_empty_level_from_the_upper_vacuum_eV": {"r²SCAN+rVV10": [-3.22, -3.16], "HSE06+rVV10": [-3.27, -3.03]}}, "top_of_the_path": {"height_A": -0.0, "nearest_neighbours_A": {"W": [2.27, 2.76, 2.84, 3.21, 3.42], "S": [2.34, 2.34, 2.86, 2.86]}, "guest_hirshfeld_moment_muB": 0.01, "guest_bader_charge_e": 0.77, "sheet_bonds_opened": ["S–W from 2.41 to 4.24 Å", "S–W from 2.41 to 4.24 Å"], "sheet_bonds_made": ["S–W from 3.98 to 2.49 Å", "S–W from 3.98 to 2.49 Å"], "largest_move_of_a_sheet_atom_A": 1.59, "cell_moment_muB": {"r²SCAN+rVV10": 1.0, "HSE06+rVV10": 1.0, "rev-vdW-DF2": 1.0, "RPBE": 1.0}, "highest_filled_and_lowest_empty_level_from_the_upper_vacuum_eV": {"r²SCAN+rVV10": [-5.29, -4.95], "HSE06+rVV10": [-5.52, -4.81]}, "energy_of_bending_the_sheet_alone_eV": 8.07}, "path": {"about": "From above to below, in r²SCAN+rVV10, without the finer mesh. Energies count from the landing from above, and the images' include the smearing's entropy.", "steps": [{"minimum_eV": 0.0, "height_A": 3.6, "nearest_neighbours_A": {"S": [2.76, 2.76, 2.76]}}, {"hop": "climbed", "top_eV": 8.93, "images_height_A": [3.6, 2.87, 2.19, 1.0, -0.0, -1.02, -2.17, -2.89, -3.6], "images_eV": [0.0, 2.17, 6.08, 8.37, 8.93, 8.35, 6.11, 2.17, 0.0], "images_cell_moment_muB": [1.0, 1.0, 1.0, 1.0, 1.0, 1.0, 1.0, 1.0, 1.0]}, {"minimum_eV": 0.0, "height_A": -3.6, "nearest_neighbours_A": {"S": [2.76, 2.76, 2.76]}}], "higher_paths_tops_eV": [9.19, 9.51]}, "structures": {"about": "Cartesian positions in Å, from r²SCAN+rVV10, of the guest and of 24 of the sheet's atoms about its way.", "cell": [[14.265, 8.236, 0.0], [-14.265, 8.236, 0.0], [0.0, 0.0, 17.0]], "empty": ["W 3.17 1.83 0.00", "S -3.17 3.66 1.56", "S -3.17 3.66 -1.56", "W 0.00 1.83 0.00", "S 1.59 0.92 1.56", "S 1.59 0.92 -1.56", "W -1.58 4.58 0.00", "S 0.00 3.66 1.56", "S 0.00 3.66 -1.56", "W 1.59 4.58 0.00", "W 0.00 -3.66 0.00", "W -1.58 -0.92 0.00", "S 0.00 -1.83 1.56", "S 0.00 -1.83 -1.56", "W 1.59 -0.92 0.00", "S 3.17 -1.83 1.56", "S 3.17 -1.83 -1.56", "S -3.17 -1.83 1.56", "S -3.17 -1.83 -1.56", "S -4.76 0.92 1.56", "S -4.76 0.92 -1.56", "W -3.17 1.83 0.00", "S -1.58 0.92 1.56", "S -1.58 0.92 -1.56"], "landing_from_above": ["Na 0.00 1.83 3.60", "W 3.18 1.84 0.00", "S -3.18 3.67 1.57", "S -3.18 3.66 -1.56", "W 0.00 1.83 0.00", "S 1.60 0.91 1.55", "S 1.59 0.91 -1.55", "W -1.60 4.58 0.00", "S 0.00 3.68 1.55", "S 0.00 3.67 -1.55", "W 1.60 4.58 0.00", "W 0.00 -3.67 0.00", "W -1.58 -0.93 0.00", "S 0.00 -1.84 1.57", "S 0.00 -1.84 -1.56", "W 1.58 -0.93 0.00", "S 3.17 -1.84 1.56", "S 3.17 -1.83 -1.56", "S -3.17 -1.84 1.56", "S -3.17 -1.83 -1.56", "S -4.76 0.91 1.56", "S -4.76 0.92 -1.56", "W -3.18 1.84 0.00", "S -1.60 0.90 1.55", "S -1.59 0.91 -1.55"], "top_of_the_path": ["Na -0.62 1.56 0.00", "W 3.58 1.57 0.00", "S -3.18 3.60 1.55", "S -3.18 3.60 -1.55", "W 1.38 2.62 0.00", "S 1.76 0.86 1.57", "S 1.76 0.86 -1.57", "W -1.62 4.62 0.00", "S 0.06 3.85 1.57", "S 0.06 3.85 -1.57", "W 1.56 5.06 0.00", "W -0.03 -3.62 0.00", "W -1.80 -1.02 0.00", "S -0.05 -1.78 1.53", "S -0.05 -1.78 -1.53", "W 1.66 -0.98 0.00", "S 3.23 -1.87 1.58", "S 3.23 -1.87 -1.58", "S -3.33 -1.95 1.58", "S -3.33 -1.95 -1.58", "S -4.92 0.84 1.58", "S -4.92 0.84 -1.58", "W -3.38 1.75 0.00", "S -1.98 0.67 1.69", "S -1.98 0.67 -1.69"]}, "run_times": ["relaxation with r²SCAN+rVV10 in our DFT code (3 atoms): 5 s on 8 vCPUs (AMD EPYC).", "starting structures, relaxed by the learned potential PET-MAD-S 1.6 (81 atoms): 47 s on 4 vCPUs (AMD EPYC).", "r²SCAN+rVV10 relaxations in our DFT code, with searches for lower electronic states, 8 runs (81 to 82 atoms): 54 to 730 s each on 16 vCPUs (AMD EPYC, Intel Xeon).", "a search for resting places and paths, by the learned potential PET-MAD-S 1.6 (82 atoms): 996 s on 8 vCPUs (AMD EPYC).", "r²SCAN+rVV10 climbing elastic band in our DFT code, with a search for lower electronic states at its top, 3 runs (82 atoms): 837 to 1,197 s each on 16 vCPUs (AMD EPYC).", "single points in our DFT code, with searches for lower electronic states, by r²SCAN+rVV10, rev-vdW-DF2, RPBE, 5 runs (1 to 82 atoms): 23 to 1,580 s each on 16 vCPUs (AMD EPYC, Intel Xeon 6975P-C).", "HSE06+rVV10 single point in our DFT code, started from r²SCAN+rVV10's, with searches for lower electronic states, 4 runs (1 to 82 atoms): 13 to 68 s each on one H200.", "single points in our DFT code, with searches for lower electronic states, by r²SCAN+rVV10 (81 atoms): 204 s on 16 vCPUs (Intel Xeon).", "r²SCAN+rVV10 relaxation of the solid metal in our DFT code (1 atoms): 6 s on 8 vCPUs (AMD EPYC)."]}